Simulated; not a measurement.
{"formula": "InPS4", "space_group": "I-4", "property": "relaxed structure and ground state", "method": {"name": "optB88-vdW", "program": "VASP 6.6.1", "in_general": "The crystal is relaxed with density functional theory in VASP, a plane-wave PAW code, using optB88-vdW, a nonlocal van der Waals functional, with spin. DFT starts from a learned potential's guess (PET-MAD or PET-OMat) where that lies near the starting structure, and from the starting structure too where the guess goes far. A few collinear magnetic orders are tried wherever a moment survives, and the relaxation keeps the starting symmetry unless such an order lowers it. All this is at 0 K, for perfectly ordered crystals, without zero-point energy, spin–orbit coupling or a Hubbard U. VASP gives the energies, forces and stresses, and our own optimiser moves the atoms and the cell, with the stress corrected for the finite cutoff."}, "structure": {"cell": {"a": 5.671, "c": 9.17}, "sites": [["In", "2a", 0, 0, 0], ["P", "2c", 0, 0.5, 0.25], ["S", "8g", 0.1933, 0.2575, 0.3693]], "relaxed_in": "optB88-vdW", "starting_structure": "a measured one from the Crystallography Open Database", "before_relaxation": {"space_group": "I-4", "cell": {"a": 5.623, "c": 9.058}, "sites": [["In", "2a", 0, 0, 0], ["P", "2c", 0, 0.5, 0.25], ["S", "8g", 0.1943, 0.2611, 0.3698]]}}, "values": {"volume_Å3_per_atom": 24.57, "density_g_per_cm3": 3.09, "formation_energy_eV_per_atom": -0.398, "band_gap_eV": 2.15, "least_direct_gap_eV": 2.31, "magnetic_order": "none"}, "measured": ["Measured at an unlisted temperature: a = 5.623 Å and c = 9.058 Å (Diehl and Carpentier, Acta Crystallographica B 34, 1097, 1978; COD 2106498). The relaxed volume is 3.0% larger. In the measured cell, the relaxed fractional coordinates put every atom within 0.03 Å of its measured place."], "notes_on_the_results": {"notes": ["Relaxed InPS₄: space group I-4, 6 atoms in the primitive cell, 24.57 Å³ per atom, 3.09 g/cm³", "Neighbours: In has 4 S at 2.52 Å [InS₄ tetrahedron, angles 103 to 123°]. P has 4 S at 2.07 Å. S has 1 P at 2.07 Å and 1 In at 2.52 Å (P–S–In 105°).", "Formation energy: −0.398 eV per atom, from tetragonal In (space group I4/mmm), black P (space group Cmce; measured enthalpies start from red P or else from white P, which lies higher) and orthorhombic S₈ (space group Fddd).", "Magnetism: no moments survive from a start with parallel spins.", "Band gap (optB88-vdW): 2.15 eV, indirect, from the zone-boundary point k = (0.5, 0.5, 0) to Γ. The least direct gap is 2.31 eV, at the zone-boundary point k = (0.5, 0.5, 0). Here k is in the reciprocal axes of the conventional cell."]}, "run_times": {"this_calculation": ["VASP, optB88-vdW single point, 2 runs (6 atoms): 27 s (32 k-points, spin-polarised, light settings) and 35 s (128 k-points) on 16 vCPUs (Intel Xeon).", "The learned potential PET-OMat, finite-difference Hessian to precondition DFT's relaxation (6 atoms): 11 s on 4 vCPUs (Intel Xeon).", "VASP, optB88-vdW relaxation (6 atoms, 32 k-points, 4 steps): 66 s on 16 vCPUs (Intel Xeon).", "VASP, optB88-vdW single point with band energies (6 atoms, 4×4×4 k-mesh, bands at 97 k-points): 52 s on 16 vCPUs (Intel Xeon).", "Together these used 49 vCPU-minutes."]}}